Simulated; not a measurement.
{"formula": "MoO(PO4)", "space_group": "P4/n", "property": "effective masses", "method": {"name": "r²SCAN+U+rVV10 without spin–orbit coupling or phonons, as the bare bands' conductivity masses, averaged over each edge's carriers at 300 K", "program": "The DFT code and BoltzTraP2 26.3.1", "known_error": "Our tests don't cover masses that fail their checks, or that are from a gap under 0.1 eV."}, "notes": ["These masses can depend strongly on the U, and with the same U two codes differed by a quarter in one of our tests. Real carriers in such a crystal may hop as small polarons, which are left out.", "The remaining notes are on the crystal's structure and ground state.", "r²SCAN+U+rVV10 can choose the wrong magnetic order, or give one to a crystal that really has none.", "A U can give moments to a compound with one d electron that really has none, as it does the metal SrVO₃, and VO₂, whose ions really pair."], "caution": "Some of these results are doubtful; see the notes after them.", "structure": {"origin_choice": 2, "cell": {"a": 6.181, "c": 4.16}, "sites": [["Mo", "2c", 0.25, 0.25, 0.3081], ["P", "2a", 0.25, 0.75, 0], ["O", "2c", 0.25, 0.25, 0.713], ["O", "8g", 0.0578, 0.6863, 0.7879]], "relaxed_in": "r²SCAN+U+rVV10 (U = 2.7 eV on Mo)", "starting_structure": "a calculated one from the Materials Project"}, "values": {"electron_mass_mₑ": null, "hole_mass_mₑ": null}, "ground_state": {"method": "r²SCAN+U+rVV10", "program": "dft", "energy_above_hull_meV_per_atom": 0, "magnetic_order": "ferromagnetic", "kind_of_order_is_decided_in_this_method": false}, "notes_on_the_results": {"notes": ["Carrier masses, by BoltzTraP2 on the DFT code's bands in r²SCAN+U+rVV10 without spin–orbit coupling, whose gap is 2.05 eV. They are averaged over the carriers in all of a band edge's valleys at 300 K, with one relaxation time. Below, k is in the reciprocal axes of the conventional cell. The figures in these notes are only a guide, and aren't given as values.", "Electrons, whose edge lies at a point near k = (0.5, 0.5, 0.12): 2.43 mₑ in the ab plane and 1.93 along c, with a harmonic mean of 2.24. Their density-of-states mass, that of one band with both spins which would hold as many carriers as all their valleys do, is 3.29 mₑ. At the edge's own wavevector, the next band of its spin lies 0.04 eV higher. Among the states within 0.1 eV of the edge, that vertical distance falls to zero. The other spin's edge lies about 0.58 eV higher.", "Holes, whose edge lies at a point near k = (0.13, 0.13, 0.5): 5.07 mₑ in the ab plane and 8.71 along c, with a harmonic mean of 5.89. Their density-of-states mass, that of one band with both spins which would hold as many carriers as all their valleys do, is 6.85 mₑ. At the edge's own wavevector, the next band of its spin lies 0.71 eV lower. Among the states within 0.1 eV of the edge, that vertical distance falls to about 0.16 eV. The other spin's edge lies about 1.60 eV lower.", "These masses aren't settled, since they fail our usual checks: an interpolated band edge lies 22 meV from the calculated one.", "The remaining notes are on the crystal's structure and ground state.", "One compound that might be among its lowest competing phases, Mo₂O(PO₄)(P₂O₇) (from the Materials Project, space group Pbcm, with 68 atoms in its primitive cell), went uncalculated, so the energy above the hull may be too low.", "The magnetic order is undecided, since the lowest states are too close to rank with confidence.", "The gap depends on the order: in r²SCAN+U+rVV10 and on the same k-points, another state, with opposed spins and no net moment, has a gap that is 0.25 eV wider.", "The gap in r²SCAN+U+rVV10 may be too narrow, but a U on Mo or W can also open a gap in a crystal that is really a metal."]}, "run_times": {"this_property": ["r²SCAN+U+rVV10 single point with band energies, 7 runs (14 atoms, 512 k-points, spin-polarised): from 12 s (bands at 2 k-points) to 50 s (bands at 320 k-points) on 16 vCPUs, summing to 3.2 min.", "BoltzTraP2, band interpolation and Boltzmann transport (14 atoms, 6 bands, 619 irreducible k-points): 33 s on 4 vCPUs (AMD EPYC).", "Together these used 54 vCPU-minutes."]}}